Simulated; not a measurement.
{"formula": "C9H11O3N", "space_group": "P1", "property": "orbital make-up of the electronic states", "method": {"name": "r²SCAN+rVV10, with Löwdin's projections of the states", "program": "our DFT code", "known_error": "In our tests on 61 crystals, our DFT code and VASP agreed within 0.05 eV on a centre and 1 point on a share nine times in ten, but another choice of orbitals often changes a share by 10 to 60% of itself, and typically moves a centre by 0.1 eV, or by 0.3 for an early metal's d and 0.7 for a metal's p."}, "notes": ["Our DFT code projects the states on free atoms' orbitals, made orthogonal by Löwdin's method, and our own script averages over energy, so counts and shares are approximate.", "A shell's centre is the mean energy of the middle 80% of its filled states, over all its element's atoms, and its marks are the means around their 10% and 90% points. Its count includes its share of the bonds, so a formally empty shell has one too.", "Energies are from the valence-band top, and states are counted down to −12 eV. A shell may have gaps between its marks, so its centre is a mean and needn't be a level. Weight in a distant band can pull a mark far out, and the centre too.", "The shares of the highest filled and the lowest empty state are means over any states that are degenerate with them. Those within 0.3 eV can differ, since a flatter band nearby can outweigh that state.", "The rest of the states lies in shells that aren't named, such as most elements' outer s, or in no orbital, as between the atoms.", "The remaining notes are on the crystal's structure and ground state.", "In a crystal of molecules, the gap in r²SCAN+rVV10 was typically 35 to 45% narrower than by G₀W₀ in our tests."], "caution": "Some of these results are doubtful; see the notes after them.", "structure": {"cell": {"a": 4.741, "b": 6.445, "c": 7.276, "alpha": 92.09, "beta": 105.5, "gamma": 95.79}, "sites": [["C", "1a", 0, 0, 0], ["C", "1a", -0.0072, 0.6215, 0.9376], ["C", "1a", 0.0556, 0.2976, 0.4709], ["C", "1a", 0.0962, 0.0715, 0.2089], ["C", "1a", 0.2876, 0.2108, 0.596], ["C", "1a", 0.321, 0.9828, 0.334], ["C", "1a", 0.4151, 0.0516, 0.5261], ["C", "1a", 0.7282, 0.5585, 0.4318], ["C", "1a", 0.9623, 0.2285, 0.2788], ["H", "1a", 0.1885, 0.0078, 0.9405], ["H", "1a", 0.3051, 0.4054, 0.8146], ["H", "1a", 0.427, 0.8626, 0.2793], ["H", "1a", 0.5965, 0.9879, 0.6231], ["H", "1a", 0.5404, 0.4526, 0.3467], ["H", "1a", 0.6392, 0.7571, 0.9602], ["H", "1a", 0.6534, 0.6611, 0.5265], ["H", "1a", 0.7825, 0.2945, 0.1825], ["H", "1a", 0.8292, 0.6515, 0.3381], ["H", "1a", 0.8454, 0.1014, 0.9215], ["H", "1a", 0.8462, 0.4743, 0.9055], ["O", "1a", 0.2584, 0.6266, 0.9447], ["O", "1a", 0.3925, 0.2807, 0.782], ["O", "1a", 0.9408, 0.4481, 0.5537], ["N", "1a", 0.8558, 0.7857, 0.9628]], "relaxed_in": "r²SCAN+rVV10", "starting_structure": "a measured one from the Crystallography Open Database"}, "values": {"filled_shells": {"C 2p": {"electrons_per_atom": 2.7, "centre_eV": -5.47, "lower_mark_eV": -9.5, "upper_mark_eV": -1.4}, "H 1s": {"electrons_per_atom": 0.6, "centre_eV": -6.22, "lower_mark_eV": -10.1, "upper_mark_eV": -3.0}, "O 2p": {"electrons_per_atom": 4.5, "centre_eV": -4.65, "lower_mark_eV": -8.7, "upper_mark_eV": -1.4}, "N 2p": {"electrons_per_atom": 3.6, "centre_eV": -5.92, "lower_mark_eV": -10.4, "upper_mark_eV": -1.7}}, "shares_within_0.3_eV_of_the_valence_band_top_percent": {"C 2p": 63, "O 2p": 31, "H 1s": 2, "N 2p": 1, "the rest": 2}, "shares_within_0.3_eV_of_the_conduction_band_bottom_percent": {"C 2p": 74, "O 2p": 10, "N 2p": 5, "H 1s": 2, "the rest": 9}, "shares_of_the_highest_filled_state_percent": {"C 2p": 63, "O 2p": 32, "H 1s": 2, "N 2p": 1, "the rest": 2}, "shares_of_the_lowest_empty_state_percent": {"C 2p": 78, "O 2p": 8, "N 2p": 3, "H 1s": 2, "the rest": 9}}, "ground_state": {"method": "r²SCAN+rVV10", "program": "our DFT code", "energy_above_hull_meV_per_atom": 194, "magnetic_order": "none"}, "notes_on_the_results": {"notes": ["What a shell has below the lowest energy that is counted, as in the 2s bands of N, O and F, is left out, so its count can be short. That limit may run through a band here, so the marks and centres of H 1s and N 2p may depend on it."]}, "run_times": {"this_property": ["Our DFT code, r²SCAN+rVV10 single point with density of states (24 atoms, 96 k-points, 864-point k-mesh for the density of states): 47 s on 16 vCPUs (AMD EPYC)."]}}